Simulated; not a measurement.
{"title": "A matched pair for the selective deposition of Mo: MoCl₅, with hexyne as the inhibitor, on Mo(110) and on AlN", "precursor": "MoCl₅ [molybdenum pentachloride]", "inhibitor": "hexyne [3-hexyne]", "co-reactant": "H₂ [hydrogen]", "series": ["Selective deposition: MoCl₅ [molybdenum pentachloride], after each inhibitor, on two surfaces. The first is bare Mo(110), and the second is AlN(0001), with NH₂ on three in four of the top Al atoms and NH₃ on the rest", "Selective deposition: MoCl₅ [molybdenum pentachloride], after hexyne [3-hexyne], on two surfaces. The first is bare Mo(110), and the second is each member in turn"], "method": "Plane-wave PAW DFT, on periodic slabs. Learned potentials quenched any glass and proposed the poses and paths, and r²SCAN+rVV10 refined the lowest, so it gives the structures, bond lengths and charges. The other functionals' energies are single points on those structures, with hybrids only where the slab has a gap. A lower pose or path may exist, and only a few sorts of first reaction were searched. On a layer those were up to three sorts at what is left of the surface, and one attack on the inhibitor.", "known_errors": "Such calculations failed our test of whether they predict a measured selectivity. A kinetic rule, which we fixed beforehand, turned their energies into a call of growth on one surface, on the other, or with no selectivity. It was right for 22 of 50 published cases (44%), where always saying “no selectivity” is right for 25. Of the 25 selective cases it got 6 and had 3 backwards, and it called 9 of the other 25 selective. Where all the functionals agreed it was right for 19 of 38. On 24 further cases it got 11, as does that same guess. This tests the slabs, the energies and that rule together, and says nothing of any one energy's accuracy. The simpler comparisons of rates that are given here weren't tested themselves, and neither they nor the methods' agreement should be read as a forecast of whether or where a film grows. Each surface is one small, ideal patch, which is taken to stay as it is. A rate is that of the most reactive site that was found, however scarce, so a face with few such sites can seem as reactive as one with many. Steps, grain boundaries, dirt, later reactions, the precursor's decomposition in the gas and the growth of nuclei are left out, so a ratio of first steps' rates isn't a film's selectivity. This method's transition states missed our check against measurements: r²SCAN+rVV10 put 18 of 19, mostly of small molecules on silicon and metals, lower against the gas than experiments do, and was off by 0.38 eV on average (76% of their mean size, or 3.7 decades in a rate at 250 °C), and rev-vdW-DF2 by 0.30 eV (59%). A second check judged r²SCAN+rVV10's mean errors by pass marks that we fixed beforehand. Its measurements are mostly of small molecules, and its desorptions mostly of weakly bound ones, near 200 K. The 55 free-energy barriers to desorption from metals were 22% off, mostly too high, which passes, but is no better than guessing one value for all (rev-vdW-DF2 was 30% off, mostly too low, and misses). Without Au and Ag r²SCAN+rVV10's error is 32%, which would miss. The 31 on bare oxides and graphite were 18% off, which passes (rev-vdW-DF2 was 29% off, and misses). The 20 prefactors of desorption were 1.5 decades off, mostly too high, which only just passes, but is no better than guessing one value for all. The 16 free-energy barriers to a first reaction on metals were 26% off, mostly too low, which misses (rev-vdW-DF2 was 26% off, mostly too low, and misses). The 14 free-energy barriers to a layer's decomposition on metals were 51% off, mostly too high, which misses, and is no better than guessing one value for all (rev-vdW-DF2 was 50% off, and misses). The worst was four times too high, in a perfect layer that left its fragments no free site, and 3 more layers gave no value. The 10 chances that a precursor reacts at a collision were 4.2 decades off, too high in 8, which misses, and is no better than guessing one value for all (rev-vdW-DF2 was 4.0 decades off, too high in 8, and misses). About half of those references are our estimates from the dose that saturates a face, whereas the calculation is for its best site. The 12 chances that H₂ or CH₄ reacts at a collision with a metal were 1.6 decades off, too high in 12, which passes (rev-vdW-DF2 was 1.0 decades off, too high in 10, and passes). The 43 full layers' densities were 27% off, which misses. On metals the outcome was right for 42 of 43 molecules that react on heating, and 18 of 27 that leave whole, which misses. Another 5 of its slowest cases hadn't ended. No rate was checked for a precursor of Mo, Ru or Hf, on a native oxide, or for any precursor on a layer.", "definitions": "Energies are electronic ones, in eV, with no zero-point term. A binding energy, a top and a reaction energy count from the surface and the molecule apart, and are negative where they lie lower. A reaction's top is its highest saddle, or what stands in for one, and its products may lie higher still. Its barrier is that top above the whole molecule's bound state, as it's given. No barrier was searched between that state and the gas or a path's start, so the desorption barrier is taken as the binding's size. A reaction's values are those of the site where its path was followed, and its product may lie lower at another. A table of the fastest reaction's rates takes each method's own fastest at each temperature. Where an earlier saddle is given, though, it does lie between the gas and the bound state, and the top is the highest after it. But on a layer each reaction's way in from the gas was followed too, and gives the top where it's the harder step. A layer's loss counts from the intact layer, with any co-reactant apart. It's that of one of the better-held molecules, so a weaker one may go sooner, and the last ones later. A method that has no value for it is given r²SCAN+rVV10's in the fates. Those and the uptakes are a freshly dosed layer's, before any co-reactant. A star marks what is bound to the surface, and ·H a molecule or ligand that has taken up a hydrogen.", "rates": {"about": "Rates are by transition-state theory, from each named method's energies on r²SCAN+rVV10's structures, with a value for each temperature. The spread is the range of the methods' logarithms. rev-vdW-DF2 and optB88-vdW are close kin, so their agreement shows little. Gases are ideal, with their translation, rigid rotation, symmetry number and spin. Calculated vibrations are r²SCAN+rVV10's harmonic ones, of the whole molecule and of the surface's light atoms that it engages. A small imaginary one counts as real, and any under 50 cm⁻¹ is raised to that. Vibrations from the clean face are r²SCAN+rVV10's harmonic ones for the same sort of state without the inhibitor, so they leave out any entropy that crowding takes. Estimated vibrations come from a rule of ours, which turns a gas's rigid motions into soft vibrations and is fitted to calculated ones, so their prefactors are only typical ones. On 919 calculated states, most of them outside that fit, it misses the free energy's thermal part by 12% on average (about 13-fold in a rate at 280 °C), and by far more with bulky ligands, so it's shifted to match a like calculated state where there is one. Every site is taken to cover 0.2 nm², to match the calculated one, to ignore its neighbours and to trap each molecule that strikes it while it's empty. Desorption follows from that by detailed balance. Where an earlier saddle lies between the gas and the bound molecule, desorption has to cross that too. “At once” marks a constant over kT/h, about 10¹³ s⁻¹, where this theory fails and no spread is given. A reaction's rate is how fast an unreacted site is converted for good, if that were its only reaction. A product can fall back until its by-product leaves, or until a further step uses it up, which is assumed to take a second. Only the time that a site spends unreacted is counted, so a rate can exceed that step's. A reaction with no barrier, whose product lies below the bound molecule, is taken straight from the gas, with no wait as that molecule, so its rate is an upper limit. A layer's group that leaves as a molecule counts as lost only once it's in the gas. An H atom that splits off an arriving molecule on a metal is assumed not to return. The rate includes the wait for a molecule, so it can't exceed the collisions, and methods that all reach that limit may still differ on the barrier. Tunnelling, other conformers and a weakly bound molecule's free gliding are left out, so the spread isn't the whole error. These are single steps on an ideal face, and not rates of growth.", "celsius": [250, 400, 550], "pressures_Pa": {"precursor": 10, "inhibitor": 100, "co-reactant": 100}}, "surfaces": {"Mo(110)": {"is": "bare Mo(110)", "work_function_eV": {"r²SCAN+rVV10": 4.74}}, "AlN": {"is": "AlN(0001), with NH₂ on three in four of the top Al atoms and NH₃ on the rest", "note": "The slab is undoped, so the field of the crystal's spontaneous polarisation isn't screened by carriers. Its lowest empty level lies at its back, which narrows its gap and can take an adsorbate's electron.", "slab's_band_edges_from_the_vacuum_eV": {"r²SCAN+rVV10": {"highest_filled": -5.23, "lowest_empty": -2.35}, "HSE06-D3(BJ)": {"highest_filled": -5.87, "lowest_empty": -2.41}}}}, "precursor_on_the_clean_surfaces": {"Mo(110)": {"cell": "1.12 nm², 64 atoms before the gas, 3×3 k-points and 510 eV", "doubts": ["Some of these results are doubtful; see the notes after them."], "whole_molecule": {"held_by": "4 bonds between its Mo and the face's Mo and 8 bonds between its Cl and the face's Mo", "shortest_distances_Å": {"its Mo to the face's Mo": 2.58, "its Cl to the face's Mo": 2.41}, "its_most_stretched_bond": "Mo–Cl, by 16%", "bader_charge_of_the_bound_molecule_e": -1.8, "binding_energy_eV": {"r²SCAN+rVV10": -6.78, "rev-vdW-DF2": -6.31, "optB88-vdW": -6.23, "spread": "0.55 eV (8%)"}, "vibrations": "calculated", "desorption": {"log10_prefactor_per_second_at_400_C": 17.4, "log10_rate_constant_per_second": {"r²SCAN+rVV10": [-46.6, -32.3, -23.3], "rev-vdW-DF2": [-42.0, -28.8, -20.4], "optB88-vdW": [-41.3, -28.2, -19.9], "spread": [5.3, 4.1, 3.4]}}}, "fastest_reaction_by_r²SCAN+rVV10_at_400_C": {"equation": "MoCl₅ → MoCl₄* + Cl*", "doubts": ["Some of these results are doubtful; see the notes after them."], "sort": "scission of its Mo–Cl bond", "bader_charge_of_the_gas's_atoms_at_its_end_e": -2.19, "reaction_energy_eV": {"r²SCAN+rVV10": -7.56, "rev-vdW-DF2": -6.98, "optB88-vdW": -6.85, "spread": "0.71 eV (9%)"}, "vibrations": "calculated", "notes_on_the_results": {"doubts": ["No barrier was found on the path to its product, so its rate is an upper limit."]}}, "notes_on_the_results": {"doubts": ["The search for poses also met a reacted state (MoCl₅ → MoCl₃* + Cl* + Cl*) at about -7.7 eV in r²SCAN+rVV10, below the bound molecule and every product on the surface that is given. No path to it is given, so the molecule may be held more firmly than these values and rates suggest."]}}, "AlN": {"cell": "1.00 nm², 144 atoms before the gas, 1×1 k-points and 510 eV", "doubts": ["Some of these results are doubtful; see the notes after them."], "whole_molecule": {"held_by": "1 bond between its Mo and the face's N and 9 hydrogen bonds between its Cl and the face's H", "shortest_distances_Å": {"its Mo to the face's N": 1.83, "its Cl to the face's H": 1.93}, "its_most_stretched_bond": "Mo–Cl, by 9%", "bader_charge_of_the_bound_molecule_e": -0.87, "binding_energy_eV": {"r²SCAN+rVV10": -1.38, "rev-vdW-DF2": -1.12, "optB88-vdW": -1.27, "HSE06-D3(BJ)": -1.76, "spread": "0.64 eV (46%)"}, "vibrations": "calculated"}, "fastest_reaction_by_r²SCAN+rVV10_at_400_C": {"equation": "N–H* + MoCl₅ → N–MoCl₄* + HCl", "doubts": ["Some of these results are doubtful; see the notes after them."], "sort": "exchange of its Cl with the face's N–H", "lengths_at_its_top_Å": {"N–H, parting": 1.05, "Mo–Cl, parting": 2.37, "Mo–N, forming": 1.94}, "reaction_energy_with_the_by_product_in_the_gas_eV": {"r²SCAN+rVV10": -1.78, "rev-vdW-DF2": -1.54, "optB88-vdW": -1.69, "HSE06-D3(BJ)": -2.24, "spread": "0.70 eV (39%)"}, "desorption_barrier_of_the_by_product_eV": {"r²SCAN+rVV10": 0.43, "rev-vdW-DF2": 0.4, "optB88-vdW": 0.47, "HSE06-D3(BJ)": 0.43, "spread": "0.07 eV (16%)"}, "vibrations": "calculated", "log10_prefactor_per_second_at_400_C": 13.7, "notes_on_the_results": {"doubts": ["Its path starts from a form in which a proton has moved. The one way there that DFT traced has a saddle above the rest of its path, at about -0.19 eV in r²SCAN+rVV10. The bound molecule lies behind that too, so it counts in the rate from the gas, but not in the barrier from there. Another way might be lower."]}}, "other_reactions": [{"equation": "MoCl₅ → MoCl₄(NH)* + Cl*, with what it took from the face in brackets", "doubts": ["Some of these results are doubtful; see the notes after them."], "r²SCAN+rVV10": {"reaction_energy_eV": -2.83}, "notes_on_the_results": {"doubts": ["Its reaction energy is that of a lower form of the product, to which no way was calculated."]}}], "notes_on_the_results": {"doubts": ["2 of the face's protons moved to, or well towards, another atom under the bound molecule. The binding includes that, and no barrier to it was searched for."]}}}, "inhibitor_on_the_clean_surfaces": {"Mo(110)": {"cell": "1.12 nm², 64 atoms before the gas, 3×3 k-points and 510 eV", "whole_molecule": {"held_by": "6 bonds between its C and the face's Mo", "shortest_distances_Å": {"its C to the face's Mo": 2.14}, "its_most_stretched_bond": "C–C, by 17%", "bader_charge_of_the_bound_molecule_e": -1.14, "binding_energy_eV": {"r²SCAN+rVV10": -4.51, "rev-vdW-DF2": -4.14, "optB88-vdW": -4.0, "spread": "0.51 eV (11%)"}, "vibrations": "calculated", "desorption": {"log10_prefactor_per_second_at_400_C": 18.6, "log10_rate_constant_per_second": {"r²SCAN+rVV10": [-24.5, -14.9, -8.8], "rev-vdW-DF2": [-20.9, -12.1], "optB88-vdW": [-19.6, -11.0, -5.7]}}}, "fastest_reaction_by_r²SCAN+rVV10_at_400_C": {"equation": "hexyne → C₆H₉* + H*, by C–H scission", "doubts": ["Some of these results are doubtful; see the notes after them."], "sort": "scission of one of its C–H bonds", "lengths_at_its_top_Å": {"C–H, parting": 1.64}, "bader_charge_of_the_gas's_atoms_at_its_end_e": -1.77, "reaction_energy_eV": {"r²SCAN+rVV10": -4.54, "rev-vdW-DF2": -4.16, "optB88-vdW": -4.0, "spread": "0.54 eV (12%)"}, "vibrations": "calculated", "log10_prefactor_per_second_at_400_C": 13.3, "notes_on_the_results": {"doubts": ["By r²SCAN+rVV10 at 400 °C its H could return within a second, so its rate holds only if that H is carried off.", "Its reaction energy is that of a lower form of the product, to which no way was calculated."]}}}, "AlN": {"cell": "1.00 nm², 144 atoms before the gas, 1×1 k-points and 510 eV", "whole_molecule": {"held_by": "no bond or hydrogen bond, going by distances", "shortest_distances_Å": {"its H to the face's H": 2.24}, "bader_charge_of_the_bound_molecule_e": -0.01, "binding_energy_eV": {"r²SCAN+rVV10": -0.55, "rev-vdW-DF2": -0.47, "optB88-vdW": -0.66, "HSE06-D3(BJ)": -0.55, "ωB97M-V": -0.6, "spread": "0.19 eV (35%)"}, "vibrations": "calculated", "desorption": {"log10_rate_constant_per_second": {"r²SCAN+rVV10": [12.5, "at once", "at once"], "rev-vdW-DF2": ["at once", "at once", "at once"], "optB88-vdW": [11.4, 12.6, "at once"], "HSE06-D3(BJ)": [12.5, "at once", "at once"], "ωB97M-V": [12.0, 13.0, "at once"]}}}, "fastest_reaction_by_r²SCAN+rVV10_at_400_C": {"equation": "N–H* + hexyne → N–(hexyne·H)*", "doubts": ["Its top is the highest structure on the lowest way through all that DFT's search calculated, and may be no true saddle.", "Some of these results are doubtful; see the notes after them."], "sort": "addition of the face's N–H across its C≡C bond", "lengths_at_its_top_Å": {"N–H, parting": 1.1, "H–C, forming": 1.67, "C–N, forming": 1.96}, "bader_charge_of_the_gas's_atoms_at_its_end_e": 0.32, "reaction_energy_eV": {"r²SCAN+rVV10": -0.85, "rev-vdW-DF2": -0.74, "optB88-vdW": -0.82, "HSE06-D3(BJ)": -0.91, "ωB97M-V": -0.78, "spread": "0.17 eV (20%)"}, "vibrations": "calculated", "log10_prefactor_per_second_at_400_C": 11.0, "notes_on_the_results": {"doubts": ["An approximate top stands in for its transition state, so its rate is rough.", "Its reaction energy is that of a lower form of the product, to which no way was calculated."]}}}}, "inhibitor_layers": {"Mo(110)": {"form": "a layer of C₆H₉ from hexyne, held by C–Mo bonds (hexyne → C₆H₉* + ½ H₂)", "molecules_in_the_cell": 5, "molecules_per_nm2": 3.3, "height_Å": 4.7, "bonds_to_the_face": {"C–Mo": {"for_each_molecule": 7.2, "mean_Å": 2.26}}, "share_of_the_face_hidden_from_above": 0.96, "widest_opening_from_above_Å": 0.9, "widest_opening_with_one_missing_Å": 2.6, "energy_of_adding_the_first_eV": {"r²SCAN+rVV10": -3.76, "rev-vdW-DF2": -3.53, "optB88-vdW": -3.39, "spread": "0.37 eV (10%)"}, "loss_by_H₂": {"equation": "C₆H₉* + H₂ → hexyne + H*", "doubts": ["Some of these results are doubtful; see the notes after them."], "note": "In r²SCAN+rVV10 its top is crossed far faster than this, and the rate is set by the escape of what leaves.", "reaction_energy_with_the_by_product_adsorbed_eV": {"r²SCAN+rVV10": -1.22, "rev-vdW-DF2": -1.0, "optB88-vdW": -1.0, "spread": "0.22 eV (18%)"}, "reaction_energy_with_the_by_product_in_the_gas_eV": {"r²SCAN+rVV10": 1.8, "rev-vdW-DF2": 1.67, "optB88-vdW": 1.59, "spread": "0.21 eV (12%)"}, "vibrations": "calculated", "log10_rate_per_molecule_per_second": {"r²SCAN+rVV10": [-10.0, -1.7], "rev-vdW-DF2": [-7.2, -3.3, -0.9], "optB88-vdW": [-6.4, -2.7, -0.4]}, "notes_on_the_results": {"doubts": ["One of its bonds parts where no saddle was located, so its saddle is that of another stage.", "Its saddle is very loose, or another motion's.", "The layer is crowded, in that its weakest molecule gains 1.1 eV less than a lone one in r²SCAN+rVV10. Any one molecule's loss can relieve that, so a fast loss may only thin the layer."]}}}, "AlN": {"no_layer": "No layer was built, since by r²SCAN+rVV10 the whole molecule leaves within a second even at 100 °C, and no reaction that was found would leave a lasting product within an hour at 1 kPa and up to 400 °C."}}, "precursor_on_a_full_layer": {"Mo(110)": {"cell": "1.54 nm², with 163 atoms in the slab and its layer, 2×2 k-points and a cutoff of 510 eV", "doubts": ["Some of these results are doubtful; see the notes after them."], "not_searched": ["No attack on the inhibitor was searched, since none of the usual sorts suits it and this precursor."], "whole_molecule": {"held_by": "the charge that it has traded with the surface, with no bond or hydrogen bond, going by distances", "shortest_distances_Å": {"its Cl to an inhibitor's H": 2.65}, "height_of_its_Mo_above_the_undisturbed_layer's_highest_heavy_atom_Å": 2.5, "bader_charge_of_the_bound_molecule_e": -0.77, "binding_energy_eV": {"r²SCAN+rVV10": -1.66, "rev-vdW-DF2": -1.29, "optB88-vdW": -1.53, "spread": "0.37 eV (22%)"}, "vibrations": "estimated", "desorption": {"log10_prefactor_per_second_at_400_C": 16.8, "log10_rate_constant_per_second": {"r²SCAN+rVV10": [2.2, 5.5, 7.5], "rev-vdW-DF2": [5.8, 8.3, 9.8], "optB88-vdW": [3.5, 8.4]}}}, "notes_on_the_results": {"doubts": ["The bound precursor is partly or wholly an ion, with no bond to the face or the layer. Such ions repel, so this binding holds only for about one to a cell, and doesn't show that they would fill the sites. No hybrid checked that transfer of charge, which semilocal functionals tend to overstate."]}}}, "precursor_on_a_layer_with_one_molecule_missing": {"Mo(110)": {"cell": "1.54 nm², with 148 atoms in the slab and its layer, 2×2 k-points and a cutoff of 510 eV", "not_searched": ["No further reaction was searched, since in the learned potential the precursor reacts freely with the face itself."], "whole_molecule": {"held_by": "bonding of its Mo to the face's Mo and bonding of its Cl to the face's Mo", "shortest_distances_Å": {"its Cl to the face's Mo": 2.41, "its Mo to the face's Mo": 2.6}, "height_of_its_Mo_above_the_undisturbed_layer's_highest_heavy_atom_Å": -1.6, "bader_charge_of_the_bound_molecule_e": -1.86, "binding_energy_eV": {"r²SCAN+rVV10": -5.07, "rev-vdW-DF2": -4.49, "optB88-vdW": -4.46, "spread": "0.61 eV (12%)"}, "vibrations": "estimated", "desorption": {"log10_prefactor_per_second_at_400_C": 18.1, "log10_rate_constant_per_second": {"r²SCAN+rVV10": [-29.5, -18.9, -12.2], "rev-vdW-DF2": [-23.9, -14.5, -8.6], "optB88-vdW": [-23.6, -14.3, -8.4], "spread": [5.9, 4.6, 3.8]}}}, "fastest_reaction_by_r²SCAN+rVV10_at_400_C": {"equation": "MoCl₅ → MoCl₄* + Cl*, where the product has changes beyond this equation (1 more Cl parted from the Mo)", "doubts": ["Some of these results are doubtful; see the notes after them."], "sort": "scission of its Mo–Cl bond", "lengths_at_its_top_Å": {"Mo–Cl, parting": 3.05}, "reaction_energy_eV": {"r²SCAN+rVV10": -5.47, "rev-vdW-DF2": -4.9, "optB88-vdW": -4.83, "spread": "0.64 eV (12%)"}, "vibrations": "from the clean face and estimated", "log10_prefactor_per_second_at_400_C": 13.2, "notes_on_the_results": {"doubts": ["By r²SCAN+rVV10 at 400 °C its product mostly falls back, so its rate rests on the assumed further step, and would be higher if that is quicker, as when its parts move apart on the metal or one of them desorbs.", "Its saddle wasn't followed down to the reactants and the products.", "Other bonds changed too, or an inhibitor was pushed up, and the energies include that."]}}, "other_reactions": [{"equation": "MoCl₅ → its products* (Mo–Cl parted)", "doubts": ["Some of these results are doubtful; see the notes after them."], "r²SCAN+rVV10": {"reaction_energy_eV": -3.79}, "notes_on_the_results": {"doubts": ["No barrier was found.", "At 400 °C its product mostly falls back.", "That nothing hinders its way from the gas is the learned potential's finding alone."]}}]}}, "comparison": {"about": "These are calculated steps on ideal slabs, and no forecast of whether or where a film grows, even where the methods agree. A rule that we built on such steps called 22 of 50 published cases of selective deposition rightly (44%), where always saying “no selectivity” gets 25. What follows comes from the same states as the rates above. The precursor's uptake is how often an empty site gains it for at least a second. Where the bound molecule stays that long, every collision is assumed to count, less any that a calculated saddle before that state turns back. Otherwise it's the collisions times the chance of its likeliest reaction that leaves its central atom there. It has a range where a product can fall back or carry that atom off, or where the whole molecule, if it ignored its neighbours, would fill most sites but leaves within a second, as the further step that uses that state up takes a second or no time. Where r²SCAN+rVV10 has a by-product leave within that second, its calculated exit is the further step, and gives no range. By our own criterion the inhibitor stays where a lone molecule takes the layer's form within 100 s at 100 Pa, and then can't return to the gas within a second. A form that loses an H to a metal, or an acidic one to a bare metallic nitride's N or a metal's adsorbed O (whose hop to the metal is assumed), stays instead unless it's over 0.2 eV uphill in free energy, with that H adsorbed or gone as H₂ at 0.1 Pa, and always where we lack the H's energy. The layer is then taken to be complete, unless heat removes one of its molecules, or takes one over the top of a scission on a metal (other than a β hydrogen's), within a second, which may only thin it, and the precursor then has no rate. Nor has it where a form that wouldn't last crosses such a top, or loses one of two fragments other than H, sooner than it returns to the gas. Otherwise, where no form stays the surface is taken to be clean, though a few molecules may still break there, and where only another form does, whose layer wasn't calculated, the precursor has no rate. A layer is full by our own cut-off on what a further molecule gains, and a missing molecule's site is as it was before the inhibitor came. Further bonds, cross-links and reactions of a molecule's leftover ligands are left out, and only a few sorts of loss were searched. A form that has given off a by-product is assumed not to return, though on a hydroxylated oxide it might, by taking a neighbouring OH's proton.", "the_inhibitor's_fate": {"Mo(110)": {"note": "These leave out its decomposition, which has no calculated rate.", "r²SCAN+rVV10": ["stays unless it decomposes", "stays unless it decomposes", "stays unless it decomposes"], "rev-vdW-DF2": ["stays unless it decomposes", "stays unless it decomposes", "stays unless it decomposes"], "optB88-vdW": ["stays unless it decomposes", "stays unless it decomposes", "stays unless it decomposes"]}, "AlN": {"r²SCAN+rVV10": ["reacts too slowly to stay", "reacts too slowly to stay", "doesn't stay"], "rev-vdW-DF2": ["reacts too slowly to stay", "reacts too slowly to stay", "doesn't stay"], "optB88-vdW": ["reacts too slowly to stay", "reacts too slowly to stay", "doesn't stay"], "HSE06-D3(BJ)": ["reacts too slowly to stay", "reacts too slowly to stay", "doesn't stay"], "ωB97M-V": ["reacts too slowly to stay", "reacts too slowly to stay", "doesn't stay"]}}, "log10_of_the_precursor's_uptake_on_Mo(110)_over_that_on_AlN": {"without the inhibitor": {"r²SCAN+rVV10": [3.8], "rev-vdW-DF2": [4.6, 4.7, 4.7], "optB88-vdW": [2.9, 3.4]}}, "at_400_C": {"the inhibitor": "By r²SCAN+rVV10, on Mo(110) the inhibitor stays unless it decomposes, and on AlN it reacts too slowly to stay. On Mo(110) one more molecule would still lower the free energy, by about 0.5 eV, so a real layer may be denser, and may block better. On Mo(110) no rate is given for the layer's loss by heat. The film's own surface is like Mo(110), so in this model further doses of the inhibitor would fare on the film as they do there.", "without the inhibitor": "By r²SCAN+rVV10, on Mo(110) the precursor binds by 6.8 eV and stays, and is assumed to be taken up at every collision, which is an upper limit, as any barrier on its way in is left out. On AlN the precursor is taken up by reacting (N–H* + MoCl₅ → N–MoCl₄* + HCl), at about 10^1 s⁻¹. On AlN that reaction may have an easier way than the one that is given, so the rate may be too low. Its calculated uptake is at least tenfold faster on Mo(110) by all 3 methods. It's over 1 s⁻¹ on both by r²SCAN+rVV10 and optB88-vdW."}}, "run_times": {"about": "Measured hours of all the calculations that this pair draws on, most of which other records share. A card is a GPU.", "programs": ["dft", "dft", "PET-MAD-S 1.6.0", "simple-dftd3 1.7"], "r²SCAN+rVV10": {"core_hours": 973.92, "card_hours": 0.27}, "rev-vdW-DF2": {"core_hours": 111.03}, "optB88-vdW": {"core_hours": 109.29}, "HSE06-D3(BJ)": {"core_hours": 4.74, "card_hours": 0.09}, "ωB97M-V": {"core_hours": 7.22, "card_hours": 0.04}, "searches, and other runs": {"core_hours": 354.15, "card_hours": 0.19}}}